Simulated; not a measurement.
{"formula": "BiMnO3", "space_group": "C2/c", "property": "relaxed structure and ground state", "method": {"name": "r²SCAN", "program": "dft", "spin_orbit_shift_from": {"band gap": "r²SCAN+SOC", "formation energy": "r²SCAN+SOC"}, "in_general": "The crystal is relaxed with density functional theory in a plane-wave PAW code, using r²SCAN, a meta-GGA functional, with spin. DFT starts from a learned potential's guess (PET-MAD or PET-OMat) where that lies near the starting structure, and from the starting structure too where the guess goes far. A few collinear magnetic orders are tried wherever a moment survives, and the relaxation keeps the starting symmetry unless such an order lowers it. All this is at 0 K, for perfectly ordered crystals, without zero-point energy, spin–orbit coupling, a Hubbard U or long-range dispersion forces.", "caveats": ["The ground state's runs didn't search the filling of the open d or f shell, so a state of lower energy, perhaps with a gap, may have been missed."]}, "structure": {"cell": {"a": 9.59, "b": 5.534, "c": 9.67, "beta": 108.15}, "sites": [["Bi", "8f", 0.134, 0.2092, 0.6274], ["Mn", "4c", 0.25, 0.25, 0], ["Mn", "4e", 0, 0.243, 0.25], ["O", "8f", 0.0908, 0.1916, 0.0831], ["O", "8f", 0.1589, 0.4663, 0.3804], ["O", "8f", 0.1499, 0.0375, 0.8422]], "relaxed_in": "r²SCAN", "starting_structure": "a calculated one from the Materials Project", "before_relaxation": {"space_group": "C2/c", "cell": {"a": 9.709, "b": 5.7, "c": 10, "beta": 110.85}, "sites": [["Bi", "8f", 0.137, 0.2177, 0.6236], ["Mn", "4c", 0.25, 0.25, 0], ["Mn", "4e", 0, 0.213, 0.25], ["O", "8f", 0.096, 0.1747, 0.079], ["O", "8f", 0.1464, 0.4334, 0.3716], ["O", "8f", 0.1494, 0.0433, 0.8344]]}}, "values": {"volume_Å3_per_atom": 12.19, "density_g_per_cm3": 8.5, "formation_energy_eV_per_atom": -1.675, "cohesive_energy_eV_per_atom": 4.48, "band_gap_eV": 0.0, "formation_energy_with_spin_orbit_eV_per_atom": -1.584, "band_gap_with_spin_orbit_eV": 0.0, "magnetic_order": "ferromagnetic", "net_spin_moment_μB_per_formula_unit": 4.0, "largest_atomic_spin_moment_μB": 3.81}, "notes_on_the_results": {"notes": ["Relaxed BiMnO₃: space group C2/c, 20 atoms in the primitive cell, 12.19 Å³ per atom, 8.50 g/cm³", "Neighbours: Bi has 8 O at 2.23 to 2.98 Å [1 more O at 3.12 Å]. Mn1 has 6 O (2 at 1.93, 2 at 1.96 and 2 at 1.98 Å) [MnO₆ octahedron, angles 84 to 96°]. Mn2 has 6 O (2 at 2.06, 2 at 2.08 and 2 at 2.11 Å) [MnO₆ octahedron, angles 80 to 106°]. O1 has 2 Mn at 1.96 and 2.08 Å and 2 Bi at 2.27 and 2.46 Å. O2 has 2 Mn at 1.98 and 2.06 Å and 3 Bi (1 at 2.23, 1 at 2.85 and 1 at 2.98 Å). O3 has 2 Mn at 1.93 and 2.11 Å and 3 Bi (1 at 2.25, 1 at 2.70 and 1 at 2.98 Å). The shortest Bi–Mn distance is 3.17 Å, Bi–Bi 3.75 Å and Mn–Mn 3.90 Å.", "Formation energy: −1.675 eV per atom, from rhombohedral Bi (space group R-3m), antiferromagnetic δ-Mn (space group Im-3m, lower in r²SCAN than its usual form) and O₂ molecules.", "Magnetism: ferromagnetic, with a net moment of 4.00 μB per formula unit (μ₀M = 0.765 T). The pairs that O bridges at over 140° are Mn–O–Mn at 3.90 to 3.98 Å (150 to 160°). The moments within atomic spheres, whose radii are about 0.4 of each atom's shortest bond and so grow with it, are Mn1 3.02, Mn2 3.81 μB.", "This is the lowest state found from 16 collinear starts. On the structure relaxed from parallel spins, rougher runs with fewer k-points give the states these energies in meV per Mn, by the share of pairs that are opposed: parallel, 0; half of Mn1–Mn2 at 3.90 Å, none at 3.93 Å, none at 3.98 Å and 3/8 of Mn2–Mn2 at 5.53 Å, +21; all of Mn1–Mn2 at 3.90 Å, none at 3.93 Å, none at 3.98 Å and 3/4 of Mn2–Mn2 at 5.53 Å, +52; all of Mn1–Mn2 at 3.90 Å, all at 3.93 Å, all at 3.98 Å and none of Mn2–Mn2 at 5.53 Å, +211. With each relaxed and with the full k-points, the best other state of short period lies 55 meV per Mn higher. An order that turns over less often, as with two layers up and two down, or unevenly, as with one spin in four, lies closer to parallel spins, at +21 meV per Mn in the rougher runs, but isn't counted as the best other state. That state (all of Mn1–Mn2 at 3.90 Å, none at 3.93 Å, none at 3.98 Å and 3/4 of Mn2–Mn2 at 5.53 Å) was relaxed from the starting structure, and keeps the unequal bonds that the first relaxation evened out. A crystal that is written with even bonds isn't searched for it. The list leaves out further states, from +67 up.", "Band gap (r²SCAN): none, as the valence and conduction bands overlap, by at least 0.11 eV. The density of states at the Fermi level, averaged over about 0.1 eV, is 0.03 per eV per atom. Its spin polarisation is 100%, in favour of the majority spin. It is a half-metal: the minority spin has a gap of 2.96 eV, with the Fermi level 1.90 eV above the gap's lower edge.", "Band gap in r²SCAN, with spin–orbit coupling: none, as the valence and conduction bands, of both spins together, overlap by at least 0.15 eV. Without it there is none, as they overlap by at least 0.11 eV. The two overlaps come from different k-points, so a change in them needn't all be the coupling's. The coupling raises the density of states at the Fermi level by 0.01 per eV per atom, to 0.04.", "Spin moments in μB with the coupling (and without it, on the same k-mesh), started from the ground state's own along c: Mn 3.01 to 3.80 (3.02 to 3.81), net 3.99 (4.00) per formula unit. Orbital moments aren't counted.", "In r²SCAN the coupling raises the formation energy by 0.091 eV per atom, to −1.584."]}, "run_times": {"this_calculation": ["r²SCAN single point (20 atoms, 32 k-points, spin-polarised): 23 s on 4 vCPUs (Intel Xeon).", "r²SCAN single point, 24 runs (spin-polarised): from 6 s (20 atoms, 72 k-points, light settings) to 87 s (20 atoms, 405 k-points) on 16 vCPUs, summing to 8.4 min.", "r²SCAN relaxation, 6 runs (spin-polarised): from 21 s (20 atoms, 192 k-points, 5 steps) to 57 s (40 atoms, 48 k-points, 9 steps) on 16 vCPUs, summing to 3.6 min.", "r²SCAN single point with band energies, 3 runs (20 atoms, 405 k-points, spin-polarised): from 25 s (bands at 9 k-points) to 1.9 min (bands at 242 k-points) on 16 vCPUs, summing to 2.8 min.", "r²SCAN single point with density of states (20 atoms, 81 k-points, 648-point k-mesh for the density of states, spin-polarised): 24 s on 16 vCPUs (AMD EPYC).", "r²SCAN+SOC single point with density of states (20 atoms, 81 k-points, 648-point k-mesh for the density of states): 4.7 min on 16 vCPUs (AMD EPYC).", "r²SCAN+SOC single point with band energies (20 atoms, 81 k-points, bands at 16 k-points): 1.8 min on 16 vCPUs (AMD EPYC).", "Together these used 5.8 vCPU-hours."]}}